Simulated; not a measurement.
{"formula": "Ti2Te3", "space_group": "P2_1/m", "property": "magnetic moments under pressure", "method": {"name": "r²SCAN+rVV10, from cells of slightly less and more volume with the shape and atoms relaxed, at 0 K", "program": "dft", "known_error": "In our tests of r²SCAN on three strongly magnetic metals, the net moment's fall with pressure was within 12% of the measured one in two of them, but three times too small in YFe₂, and in 29 crystals whose d ln m/d ln V was 1 or more, another meta-GGA found no magnetic order in half, and typically differed by a factor of two in the rest."}, "notes": ["The values leave out spin–orbit coupling.", "The remaining notes are on the crystal's structure and ground state.", "r²SCAN+rVV10 can give a metal moments that are too large, or that the real one lacks, and can choose the wrong order."], "caution": "Some of these results are doubtful; see the notes after them.", "structure": {"cell": {"a": 7.032, "b": 3.835, "c": 9.749, "beta": 103.41}, "sites": [["Ti", "2e", 0.1207, 0.25, 0.1475], ["Ti", "2e", 0.2973, 0.25, 0.5034], ["Te", "2e", 0.5214, 0.25, 0.3092], ["Te", "2e", 0.7428, 0.25, 0.0073], ["Te", "2e", 0.9709, 0.25, 0.6559]], "relaxed_in": "r²SCAN+rVV10", "starting_structure": "a calculated one from the Open Quantum Materials Database"}, "values": {"log_moment_slope_with_log_volume": null, "hydrostatic_bulk_modulus_GPa": 48.4}, "ground_state": {"method": "r²SCAN+rVV10", "program": "dft", "energy_above_hull_meV_per_atom": 0, "magnetic_order": "ferromagnetic", "kind_of_order_is_decided_in_this_method": false}, "notes_on_the_results": {"notes": ["With 2% less and more volume (steps of 0.02 in ln V), and the shape and atoms relaxed, in the same magnetic order, the pressure changes by +1.00 and −0.93 GPa, which is a bulk modulus of 48.4 GPa. Each 1% of volume changes a by 0.36%, b by 0.35% and c by 0.30%, and the angles too.", "The integral of the spin density's size, which is 0.51 μB per atom, changes by −2.25% when squeezed and by +0.90% when stretched. Those make no single slope, as where the spin state changes. The squeezed side alone gives a d ln m/d ln V of 1.13 and the stretched side 0.45, and neither counts as a result.", "The remaining notes are on the crystal's structure and ground state.", "The magnetic order is undecided, since the lowest states are too close to rank with confidence."]}, "run_times": {"this_property": ["r²SCAN+rVV10 relaxation in a fixed cell, 7 runs (10 atoms, 336 k-points, spin-polarised): from 44 s (2 steps) to 1.7 min (5 steps) on 16 vCPUs (AMD EPYC), summing to 7.8 min."]}}